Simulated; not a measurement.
{"formula": "GdOF", "space_group": "R-3m", "property": "effective masses", "method": {"name": "r²SCAN without spin–orbit coupling or phonons, as the bare bands' conductivity masses, averaged over each edge's carriers at 300 K", "program": "The DFT code and BoltzTraP2 26.3.1", "known_error": "We have no test on magnets or on bands as narrow as its electrons' and holes', whose masses depend strongly on the functional, and whose real carriers often hop as small polarons."}, "notes": ["A carrier's mass is the harmonic mean over directions.", "The distance to the next band is the least at one k-point, among the states within 0.1 eV of the edge.", "Spin–orbit coupling on its heavy atoms can change the masses markedly.", "The moments are held in their order, which a real crystal may have lost at 300 K. Another order, even of nearly the same energy, can halve or double a heavy mass.", "Values are capped at 50 mₑ. A heavier mass is only rough, and the interpolation's noise can make it far too light.", "Coordinates of k are in the reciprocal axes of the conventional cell.", "The remaining notes are on the crystal's structure and ground state.", "The gap in r²SCAN is typically 20 to 30% too narrow, by our tests.", "r²SCAN can choose the wrong magnetic order, or give one to a crystal that really has none."], "caution": "Some of these results are doubtful; see the notes after them.", "values": {"electron_mass_mₑ": 8.1, "electron_masses_by_direction_mₑ": {"in the ab plane": 5.7, "along c": "over 50"}, "electron_density_of_states_mass_mₑ": 15, "effective_density_of_conduction_states_at_300_K_per_cm3": 1.4e+21, "conduction_bottom_at": "near k = (0.34, 0.33, 0.5)", "distance_to_the_next_conduction_band_of_its_spin_eV": 0.15, "hole_mass_mₑ": 3.2, "hole_masses_by_direction_mₑ": {"in the ab plane": 2.1, "along c": "over 50"}, "hole_density_of_states_mass_mₑ": 9.0, "effective_density_of_valence_states_at_300_K_per_cm3": 6.8e+20, "valence_top_at": "near k = (0.34, 0.33, 0.5)", "distance_to_the_next_valence_band_of_its_spin_eV": 0.21}, "structure": {"cell": {"a": 3.861, "c": 19.27}, "sites": [["Gd", "6c", 0, 0, 0.2415], ["O", "6c", 0, 0, 0.1218], ["F", "6c", 0, 0, 0.3699]], "relaxed_in": "r²SCAN", "starting_structure": "a calculated one from the Materials Project"}, "ground_state": {"method": "r²SCAN", "program": "dft", "energy_above_hull_meV_per_atom": 0, "magnetic_order": "antiferromagnetic"}, "notes_on_the_results": {"notes": ["Electrons, whose edge lies at a point near k = (0.34, 0.33, 0.5): 5.69 mₑ in the ab plane and 52 along c, with a harmonic mean of 8.09. Their density-of-states mass, with all bands and valleys, is 14.6 mₑ. At the edge's own wavevector, the next band of its spin lies 0.24 eV higher. Among the states within 0.1 eV of the edge, that vertical distance falls to about 0.15 eV.", "Holes, whose edge lies at a point near k = (0.34, 0.33, 0.5): 2.11 mₑ in the ab plane and 350 along c, with a harmonic mean of 3.15. Their density-of-states mass, with all bands and valleys, is 9.01 mₑ. At the edge's own wavevector, the next band of its spin lies 0.32 eV lower. Among the states within 0.1 eV of the edge, that vertical distance falls to about 0.21 eV.", "The conduction bottom may be gadolinium's empty 4f level, as it chiefly was in 13 of the 29 crystals with Gd and a gap over 4 eV whose edges we analysed. The electrons' masses then depend strongly on where that level falls, and in one repeat a second code's was nearly three times as heavy."]}, "run_times": {"this_property": ["r²SCAN single point with band energies, 3 runs (6 atoms, 500 k-points, spin-polarised): from 13 s (bands at 2 k-points) to 22 s (bands at 102 k-points) on 4 vCPUs (AMD EPYC), summing to 55 s.", "r²SCAN single point with band energies, 2 runs (6 atoms, 500 k-points, bands at 320 k-points, spin-polarised): 15 to 17 s each on 16 vCPUs (AMD EPYC).", "BoltzTraP2, band interpolation and Boltzmann transport (6 atoms, 18 bands, 170 irreducible k-points): 18 s on 4 vCPUs (AMD EPYC).", "Together these used 13 vCPU-minutes."]}}